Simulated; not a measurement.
{"formula": "Hf2Fe12P7", "space_group": "P-6", "property": "surface energy and work function", "of": {"face": "(1 1 -2 0)", "terminations": ["Hf (out of Hf2P), with FeP at 0.81 Å beneath it as cut", "Fe, with HfP (out of Hf2P) at 0.17 Å and Fe at 0.29 Å beneath it as cut"]}, "method": {"name": "r²SCAN on a slab", "program": "dft"}, "notes": ["The cut isn't flat, but goes round some atoms.", "The cut breaks 19.9 Fe–Fe (2.52 to 2.88 Å), 19.9 Hf–Fe (2.91 to 3.14 Å), 18.1 Fe–P (2.16 to 2.56 Å) and 7.2 Hf–P (2.74 to 2.77 Å) bonds per nm², for the two new faces together.", "The slab's two sides differ, so its energy and stress are their means, and any pair of numbers is in the order of the terminations.", "The slab is bare and stoichiometric. A learned potential (PET-OMat) chose its cut and starting positions, from which r²SCAN relaxed it, with its middle held.", "The values leave out spin–orbit coupling.", "The remaining notes are on the crystal's structure and ground state.", "r²SCAN puts the magnetic metals Cr, Fe and Co too low in energy beside many of their compounds, so one that has been made can seem unstable, most of all where that element is among its competing phases.", "r²SCAN can give a metal moments that are too large, or that the real one lacks, and can choose the wrong order."], "caution": "Some of these results are doubtful; see the notes after them.", "structure": {"cell": {"a": 8.82, "c": 3.616}, "sites": [["Hf", "1a", 0, 0, 0], ["Hf", "1d", "1/3", "2/3", 0.5], ["Fe", "3j", 0.0934, 0.3938, 0], ["Fe", "3j", 0.3848, 0.2113, 0], ["Fe", "3k", 0.0522, 0.7694, 0.5], ["Fe", "3k", 0.5448, 0.1164, 0.5], ["P", "1e", "2/3", "1/3", 0], ["P", "3j", 0.0857, 0.6364, 0], ["P", "3k", 0.2562, 0.043, 0.5]], "relaxed_in": "r²SCAN", "starting_structure": "a calculated one from the Materials Cloud three-dimensional crystals database, as copied in the data set Massive Atomic Diversity", "slab": {"atoms": 63, "thickness_A": 13.2, "surface_cell": {"a": 3.62, "b": 15.28, "gamma": 90.0}}}, "values": {"mean_surface_energy_J_per_m2": null, "work_function_eV": null}, "ground_state": {"method": "r²SCAN", "program": "dft", "energy_above_hull_meV_per_atom": 8, "magnetic_order": "ferrimagnetic", "kind_of_order_is_decided_in_this_method": false}, "notes_on_the_results": {"notes": ["Those differ slightly, which adds to the error of any difference between the runs, and can by itself fail a check.", "The slab, or the cell that it's set against, may not have kept the crystal's state of spins and orbitals. So its figures are unreliable, and none is given as a value.", "The remaining notes are on the crystal's structure and ground state.", "The magnetic order is undecided, since the lowest states are too close to rank with confidence."], "on_the_method": {"known_error": "None applies, since it gives no value."}}, "run_times": {"this_property": ["The learned potential PET-OMat, first guess at the structure, which DFT may not use (21 atoms): 8 s on 4 vCPUs (AMD EPYC).", "The learned potential PET-OMat, screening and relaxations of candidate slabs, 5 runs: from 39 s (at most 96 atoms, 1 face) to 2.8 min (at most 96 atoms, 8 faces) on 16 vCPUs (AMD EPYC), summing to 7.6 min.", "r²SCAN relaxation in a fixed cell (42 atoms, 50 k-points, spin-polarised, cell with vacuum, 15 steps): 3.5 h on 16 vCPUs (Intel Xeon).", "r²SCAN single point, 7 runs (spin-polarised): from 57 s (21 atoms, 882 k-points) to 13 min (63 atoms, 60 k-points, cell with vacuum) on 16 vCPUs, summing to 42 min.", "r²SCAN relaxation in a fixed cell, 3 runs (63 atoms, spin-polarised, cell with vacuum): from 5.8 min (25 k-points, 7 steps) to 19 min (30 k-points, 9 steps) on 16 vCPUs, summing to 31 min.", "Together these used 78 vCPU-hours.", "These runs were for 4 cuts of its faces together."]}}